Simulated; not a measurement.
{"formula": "ZrS2", "space_group": "I4/m", "property": "spin–orbit splittings at the band edges", "method": {"name": "r²SCAN with spin–orbit coupling", "program": "dft", "known_error": "In our tests on 11 semiconductors with no atom heavier than tellurium, r²SCAN's split-off energies were typically 5% under the measured ones (in Carrier and Wei, arXiv:cond-mat/0403409), while its gaps are usually too narrow, and its spin splittings have had only one test against measurement (Sakano et al., arXiv:1205.3005)."}, "notes": ["The bands, and so the gap, were made self-consistent with spin–orbit coupling, with no atom moved.", "The crystal has an inversion, which with time reversal keeps every level twofold, so no band's spins are split.", "Coordinates of k are in the reciprocal axes of the conventional cell.", "The remaining notes are on the crystal's structure and ground state.", "The gap in r²SCAN+rVV10 is typically 20 to 30% too narrow, by our tests."], "caution": "The crystal's structure or ground state is in some doubt; see the notes after the results.", "values": {"r²SCAN_gap_without_the_coupling_eV": 1.47, "r²SCAN_gap_with_the_coupling_eV": 1.47, "valence_top_at": "near k = (0.23, 0.35, 0)", "conduction_bottom_at": "near k = (0.17, 0.67, 0)", "valence_spin_splitting_meV": 0, "valence_spin_splitting_coefficient_α_eV_Å": 0, "conduction_spin_splitting_meV": 0, "conduction_spin_splitting_coefficient_α_eV_Å": 0}, "measured": ["Measured on ZrS2 (P-3m1): band gap 1.68 eV (n-type).", "Measured on ZrS2 (P-3m1): band gap 1.7 eV.", "Measured on ZrS2 (P-3m1): band gap 1.78 eV (single crystal, optical absorption)."], "structure": {"cell": {"a": 13.18, "c": 3.705}, "sites": [["Zr", "8h", 0.1604, 0.3313, 0], ["S", "8h", 0.038, 0.6672, 0], ["S", "8h", 0.3027, 0.6488, 0]], "relaxed_in": "r²SCAN+rVV10", "starting_structure": "a calculated one from the Open Quantum Materials Database"}, "ground_state": {"method": "r²SCAN+rVV10", "program": "dft", "energy_above_hull_meV_per_atom": 65, "magnetic_order": "none"}, "notes_on_the_results": {"notes": ["Without the coupling, neither edge is a threefold level that lies clear of the other bands, so no split-off energy is given.", "The remaining notes are on the crystal's structure and ground state.", "The crystal lies 65 meV per atom above another structure of this formula, in space group P-3m1."]}, "run_times": {"this_property": ["r²SCAN single point, 2 runs (12 atoms): 7 s (48 k-points) and 12 s (135 k-points) on 4 vCPUs (AMD EPYC).", "r²SCAN single point with band energies, 3 runs (12 atoms, 48 k-points): from 13 s (bands at 36 k-points) to 18 s (bands at 39 k-points) on 4 vCPUs (AMD EPYC), summing to 47 s.", "r²SCAN+SOC single point with band energies (12 atoms, 48 k-points, with a search for the band edges over many further k-points): 9 s on 16 vCPUs (AMD EPYC).", "Together these used 6.8 vCPU-minutes."]}}